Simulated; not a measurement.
{"formula": "Mn5VO12", "space_group": "C2/m", "property": "relaxed structure and formation energy", "method": {"name": "r²SCAN+U+rVV10 (U = 1.7 eV on Mn and 1 eV on V)", "program": "dft", "known_error": "On oxides and halides with a U in our tests, it missed measured formation enthalpies by 0.03 eV per atom and volumes by 2% on average. Its competing phases and elements may have used any of our builds. Put on one zero, their energies agreed within 0.13 meV per atom in nine of ten, but about one magnetic run in fifty ended in another state."}, "notes": ["A learned potential took the relaxation's first steps, and DFT finished it. No distortion of lower symmetry was looked for, except any that an order of spins or orbitals brings, so the crystal may be unstable against one.", "The hull is built from a list of measured and predicted phases of these elements, in the same method. Most of those were relaxed by a learned potential and then loosely by DFT, which in a few left the potential's cell as it was.", "The energies of the metals with a U, and of O₂, F₂ and Cl₂, each have a shift that is fitted to measured formation enthalpies.", "A label such as Mn1 counts that element's sites, in the structure's order.", "The formation energy is relative to Mn's fitted energy, V's fitted energy and O₂'s fitted energy.", "Our list of phases has no other structure of this formula, so none was compared.", "In our tests on oxides, the gap in r²SCAN with a U missed measured ones by 0.5 eV on average, and was about as often too wide as too narrow.", "r²SCAN+U+rVV10 can choose the wrong magnetic order, or give one to a crystal that really has none."], "caution": "Some of these results are doubtful; see the notes after them.", "values": {"formation_energy_eV_per_atom": -1.85, "energy_above_hull_meV_per_atom": 117, "band_gap_eV": 0.99, "density_g_per_cm3": 4.54, "volume_Å3_per_atom": 10.52, "magnetic_order": "ferromagnetic", "kind_of_order_is_decided_in_this_method": false, "net_moment_μB_per_formula_unit": 16.0, "dimensions_of_bonding": 2, "is_polar": false, "nearest_neighbours_Å": {"Mn–O": 1.88, "V–O": 1.88}, "neighbours": {"Mn1, Mn2 and Mn3": "6 O at 1.88 to 1.93 Å [MnO₆ octahedron, angles 82 to 99°]", "V": "6 O (2 at 1.88 and 4 at 1.95 Å) [VO₆ octahedron, angles 81 to 99°]", "O1 and O3": "1 V at 1.88 to 1.95 Å and 2 Mn at 1.88 to 1.93 Å", "O2 and O4": "3 Mn at 1.90 to 1.91 Å"}, "shortest_distances_of_other_pairs_Å": {"Mn–Mn": 2.86, "Mn–V": 2.87}, "lowest_mixture_of_other_formulas": [{"formula": "MnO2", "space_group": "P4_2/mnm", "share_of_atoms": 0.75, "formation_energy_eV_per_atom": -1.849, "structure_is_from": "the Materials Project"}, {"formula": "MnV2O6", "space_group": "C2/m", "share_of_atoms": 0.25, "formation_energy_eV_per_atom": -2.323, "structure_is_from": "the Materials Project"}], "energy_above_that_mixture_meV_per_atom": 117}, "structure": {"cell": {"a": 4.954, "b": 8.668, "c": 8.963, "beta": 79.86}, "sites": [["Mn", "2a", 0, 0, 0], ["Mn", "4g", 0, 0.3333, 0], ["Mn", "4h", 0, 0.1679, 0.5], ["V", "2d", 0, 0.5, 0.5], ["O", "4i", 0.2048, 0, 0.3938], ["O", "4i", 0.3679, 0, 0.8932], ["O", "8j", 0.2012, 0.3285, 0.3914], ["O", "8j", 0.1322, 0.1666, 0.1066]], "relaxed_in": "r²SCAN+U+rVV10 (U = 1.7 eV on Mn and 1 eV on V)", "before_relaxation": {"source": "a calculated one from the Materials Project", "space_group": "C2/m", "cell": {"a": 5.057, "b": 8.861, "c": 9.501, "beta": 90.15}, "sites": [["Mn", "2a", 0, 0, 0], ["Mn", "4g", 0, 0.3333, 0], ["Mn", "4h", 0, 0.1677, 0.5], ["V", "2d", 0, 0.5, 0.5], ["O", "4i", 0.1709, 0, 0.3999], ["O", "4i", 0.3335, 0, 0.8993], ["O", "8j", 0.1658, 0.3292, 0.398], ["O", "8j", 0.1666, 0.1666, 0.1005]]}}, "notes_on_the_results": {"notes": ["Through their 6 O, Mn1 and Mn2 each share edges with 6 Mn. Through its 6 O, Mn3 shares edges with 3 Mn and 3 V. Through its 6 O, V shares edges with 6 Mn.", "The strongest bonds, judged by their lengths, form layers, and the shortest contact between those is O–O at 2.98 Å.", "The magnetic order is undecided, since the lowest states are too close to rank with confidence.", "Occupations of the d shells' natural orbitals, out of 1 for each spin, with U = 1.7 eV on Mn and 1 eV on V: Mn1, majority 0.99 × 3, 0.52, 0.51 and minority 0.32 × 2, 0.11 × 2, 0.10; Mn2, majority 0.99 × 3, 0.52 × 2 and minority 0.32 × 2, 0.11 × 2, 0.10; Mn3, majority 0.99 × 3, 0.53, 0.50 and minority 0.32 × 2, 0.12, 0.11 × 2; V, majority 0.96, 0.38, 0.32, 0.22, 0.21 and minority 0.33, 0.30, 0.16 × 2, 0.11.", "The electrons with a U may settle in several states, and this is the lowest that a search found in this cell.", "Whether the band gap is direct is left open, since the calculated cell is nearly 3 copies of a smaller one, whose bands it folds together."]}, "run_times": {"relaxation_and_ground_state": ["The learned potential PET-OMat, first guess at the structure, which DFT may not use (18 atoms): 17 s on 4 vCPUs (AMD EPYC).", "r²SCAN+U+rVV10 single point, 73 runs: from 8 s (18 atoms, 32 k-points, spin-polarised, light settings) to 69 s (36 atoms, 54 k-points, spin-polarised, light settings) on 16 vCPUs, summing to 33 min.", "r²SCAN+U+rVV10 search for the lowest filling of the orbitals, 2 runs (18 atoms, spin-polarised, light settings): 23 s (18 k-points) and 3.7 min (12 k-points) on 4 vCPUs (AMD EPYC).", "r²SCAN+U+rVV10 relaxation, 9 runs (spin-polarised): from 21 s (18 atoms, 108 k-points, 2 steps) to 81 s (36 atoms, 112 k-points, 2 steps) on 16 vCPUs (AMD EPYC), summing to 6.4 min.", "r²SCAN+U+rVV10 single point with band energies, 4 runs (18 atoms, 224 k-points, spin-polarised): from 21 s (bands at 17 k-points) to 38 s (bands at 211 k-points) on 16 vCPUs (AMD EPYC), summing to 2.0 min.", "Together these used 11 vCPU-hours."]}}